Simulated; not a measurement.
{"formula": "Nb2SiTe4", "space_group": "P2_1/c", "property": "point defect", "of": {"defect": "Te vacancy", "site": ["Te", "4e", 0.3845, 0.5176, 0.6188]}, "method": {"name": "DD-RSH-CAM supercell at one k-point, with the atoms held where r²SCAN+rVV10 left them after a search in PBEsol, and corrected for its size", "program": "VASP 6.6.1, with our DFT code for the band gap and the permittivities, and pydefect 0.10.1 for the correction", "known_error": "Seven anion vacancies' levels were 0.2 eV from measured ones on average."}, "caution": "Some of these results are doubtful; see the notes after them.", "structure": {"cell": {"a": 6.36, "b": 7.924, "c": 15.003, "beta": 106.88}, "sites": [["Nb", "4e", 0.1466, 0.0367, 0.2497], ["Nb", "4e", 0.3536, 0.7124, 0.2501], ["Si", "4e", 0.2499, 0.1255, 0.7503], ["Te", "4e", 0.0631, 0.2347, 0.881], ["Te", "4e", 0.1156, 0.733, 0.8808], ["Te", "4e", 0.3845, 0.5176, 0.6188], ["Te", "4e", 0.4362, 0.017, 0.6193]], "relaxed_in": "r²SCAN+rVV10", "starting_structure": "a calculated one from the Materials Project"}, "values": {"host_band_gap_eV": 0.36, "stable_charges": [0], "transition_levels": []}, "ground_state": {"method": "r²SCAN+rVV10", "program": "our DFT code", "energy_above_hull_meV_per_atom": 0, "magnetic_order": "none"}, "notes_on_the_results": {"notes": ["Those differ slightly, which adds to the error of any difference between the runs, and can by itself fail a check.", "Charges from +2 to −2 were calculated, in a supercell of 56 atoms whose images lie 10.2 Å apart. There, at one mean-value k-point, away from Γ, VASP relaxed twelve defect structures with PBEsol, and then, with r²SCAN+rVV10, the best at each charge that the defect held. A relaxation stops, often at its first step in the second functional, once it is predicted to gain under 4 meV more in the first or 8 meV in the second, and that gain is counted. One that runs out of steps may have up to 50 meV left. The size correction (after Kumagai and Oba) uses a static permittivity of 9 to 23 by axis, from our DFT code's perturbation theory with r²SCAN. That functional gives this crystal a direct gap of only 0.41 eV, so the permittivity is a rough one, from a coarse k-mesh that avoids the points of high symmetry. Of three sites it is on the one that is lowest at a charge of 0, by 0.00 and 0.02 eV in PBEsol. Its other charges were started only there, and on another site its levels may differ. Of the four sites that Te has, only three were calculated.", "VASP then ran DD-RSH-CAM on two of the defect's structures and on the perfect cell, with the atoms held. Those are the states that were stable in r²SCAN or might become so, and the hybrid hasn't tested any other charge. The valence-band top is the perfect cell's highest level, moved by r²SCAN's step from its k-point to the true top, and the gap of 0.4 eV is DD-RSH-CAM's by our DFT code. These values leave out spin–orbit coupling, which hardly changes the ground state's gap. DD-RSH-CAM's share of exact exchange falls from 100% at short range to 6% at long range, which is the inverse of the crystal's electronic permittivity, and is half way between at 0.4 Å. Where a band edge is made of d levels whose shell isn't full, DD-RSH-CAM's gap can be far too wide: by 1 to 3 eV in the monoxides from MnO to NiO (Liu et al., 2020, J. Phys.: Condens. Matter 32, 015502). In our tests it is 0.7 eV too wide in TiO₂, whose shell is empty, and in LiCoO₂, whose cobalt has no moment, it is 6.5 eV where HSE06 gives 4.2.", "The defect is neutral at every Fermi level, with no level found in the gap. No positive state was found to be stable in the gap. No negative state was found to be stable in the gap (though the crossing (0/−1) lies only 0.09 eV inside the conduction band).", "Counting from the valence-band top, the study from r²SCAN+rVV10's energies, in HSE06's gap of 0.4 eV, has no level in the gap.", "At a charge of 0, its nearest Si (at first 2.71 Å away) moves about 0.1 Å inwards, and its 3 nearest Nb (at first 2.84 to 2.95 Å away) move by under 0.05 Å on average.", "The remaining notes are on the crystal's structure and ground state.", "The ground state's band edges weren't searched for again with spin–orbit coupling, so its gap with that may be too wide.", "In r²SCAN+rVV10, a gap as narrow as this crystal's is often half the real one, or less."]}, "run_times": {"this_property": ["Our DFT code, r²SCAN DFPT permittivity and Born charges with their ground state (28 atoms, 60 k-points, 192-point k-mesh for the density and further k-points of its own for the field's response): 19 min on 32 vCPUs (AMD EPYC).", "Our DFT code, RPA@r²SCAN dielectric matrix at one q-point with its ground state (28 atoms, 2 k-points, 3,018 empty bands, 100 eV screening cutoff): 5.6 min on 16 vCPUs (AMD EPYC).", "Our DFT code, DD-RSH-CAM single point, 2 runs (28 atoms, 16 k-points): 5.2 to 5.5 min each on 32 vCPUs (AMD EPYC).", "Our DFT code, DD-RSH-CAM's screened stand-in single point with band energies, 3 runs (28 atoms, 16 k-points): from 5.7 min (bands at 3 k-points) to 11 min (bands at 8 k-points) on 32 vCPUs (AMD EPYC), summing to 27 min.", "Our DFT code, r²SCAN single point (28 atoms, 18 k-points): 20 s on 4 vCPUs (AMD EPYC).", "Our DFT code, r²SCAN single point (28 atoms, 60 k-points): 23 s on 16 vCPUs (AMD EPYC).", "Our DFT code, r²SCAN single point with band energies, 2 runs (28 atoms, 36 k-points): 29 s (bands at 26 k-points) and 50 s (bands at 92 k-points) on 16 vCPUs (AMD EPYC).", "Our DFT code, HSE06 single point with band energies, 3 runs (28 atoms, 16 k-points): from 5.5 min (bands at 3 k-points) to 8.8 min (bands at 9 k-points) on 32 vCPUs (AMD EPYC), summing to 23 min.", "Our DFT code, HSE06 single point (28 atoms, 16 k-points): 3.8 min on 32 vCPUs (AMD EPYC).", "Our DFT code, r²SCAN single point with band energies (28 atoms, 30 k-points, bands at 4 k-points): 14 s on 16 vCPUs (AMD EPYC).", "Our DFT code, r²SCAN DFPT permittivity and Born charges with their ground state (28 atoms, 18 k-points): 17 min on 16 vCPUs (AMD EPYC).", "Our DFT code, r²SCAN DFPT Γ-point phonons with their ground state (28 atoms, 18 k-points): 2.8 h on 16 vCPUs (AMD EPYC).", "pydefect, finite-size charge corrections, 10 runs: 2 to 4 s each on 4 vCPUs, summing to 30 s.", "Its runs, timed or not, include those on the perfect crystal, and the semilocal search for the defect's structures."]}}